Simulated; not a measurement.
{"formula": "AgMg2InTe4", "space_group": "I-42m", "property": "Raman spectrum", "method": {"name": "harmonic modes at Γ, from force constants by displacements in r²SCAN+rVV10, and Born charges and Raman tensors by perturbation theory in r²SCAN, with Placzek's formula for a powder's areas at 532 nm and 300 K, off resonance", "program": "The DFT code, with our own scripts for the modes, their symmetries and their areas", "known_error": "In our tests on 40 insulators, half of 110 measured Raman lines were met within 1.4%, and nine in ten within 7%; the line of largest area was the one that is measured strongest in 8 of 10 crystals (whose spectra we took from memory), and no efficiency was set against a measured one."}, "notes": ["Strongest means of largest area. Widths aren't calculated, and a narrow line may stand taller.", "Only a few kinds of bond are examined in naming a mode's motion, so it may also stretch others.", "The values leave out spin–orbit coupling.", "The remaining notes are on the crystal's structure and ground state.", "r²SCAN+rVV10 puts Cu's and Ag's filled d levels too high, so such a compound's gap is typically 0.6 to 1.1 eV too narrow, and can close.", "With spin–orbit coupling a gap in r²SCAN+rVV10 is usually too narrow, so it needn't be nearer the real one than the gap without."], "caution": "Some of these results are doubtful; see the notes after them.", "structure": {"cell": {"a": 6.484, "c": 12.718}, "sites": [["Ag", "2a", 0, 0, 0], ["Mg", "4d", 0, 0.5, 0.25], ["In", "2b", 0, 0, 0.5], ["Te", "8i", 0.2496, 0.2496, 0.1259]], "relaxed_in": "r²SCAN+rVV10", "starting_structure": "a calculated one from the Alexandria database"}, "values": {"lines_allowed_by_symmetry": 14, "strongest_line_cm-1": 132, "strongest_line_percent_of_area": 33, "strongest_line_efficiency_1e-9_per_cm_per_sr": 2400, "total_efficiency_1e-9_per_cm_per_sr": 7200, "lines": [{"frequency_cm-1": 37, "symmetry": "E", "area_percent_of_strongest": null, "kinetic_energy_and_motion": "Te 58%, Ag 32%"}, {"frequency_cm-1": 46, "symmetry": "B2", "area_percent_of_strongest": null, "kinetic_energy_and_motion": "Ag 43%, Te 33%, In 24%"}, {"frequency_cm-1": 62, "symmetry": "E", "area_percent_of_strongest": 47, "kinetic_energy_and_motion": "Te 58%, In 28%"}, {"frequency_cm-1": 69, "symmetry": "B1", "area_percent_of_strongest": 4, "kinetic_energy_and_motion": "Te 79%, Mg 21%"}, {"frequency_cm-1": 117, "symmetry": "A1", "area_percent_of_strongest": 87, "kinetic_energy_and_motion": "Te 100%"}, {"frequency_cm-1": 120, "symmetry": "E", "area_percent_of_strongest": 16, "kinetic_energy_and_motion": "Te 49%, Ag 47%; stretches Ag–Te"}, {"frequency_cm-1": 121, "symmetry": "B2", "area_percent_of_strongest": 32, "kinetic_energy_and_motion": "Te 46%, Ag 43%; stretches Ag–Te"}, {"frequency_cm-1": 132, "symmetry": "A1", "area_percent_of_strongest": 100, "kinetic_energy_and_motion": "Te 100%"}, {"frequency_cm-1": 166, "symmetry": "E", "area_percent_of_strongest": 5, "kinetic_energy_and_motion": "In 55%, Te 45%"}, {"frequency_cm-1": 169, "symmetry": "B2", "area_percent_of_strongest": 6, "kinetic_energy_and_motion": "Te 50%, In 49%"}, {"frequency_cm-1": 235, "symmetry": "B1", "area_percent_of_strongest": "<1", "kinetic_energy_and_motion": "Mg 79%, Te 21%; stretches Mg–Te"}, {"frequency_cm-1": 246, "symmetry": "E", "area_percent_of_strongest": "<1", "kinetic_energy_and_motion": "Mg 83%, Te 16%; stretches Mg–Te"}, {"frequency_cm-1": 253, "symmetry": "E", "area_percent_of_strongest": "<1", "kinetic_energy_and_motion": "Mg 93%; stretches Mg–Te"}, {"frequency_cm-1": 258, "symmetry": "B2", "area_percent_of_strongest": "<1", "kinetic_energy_and_motion": "Mg 93%; stretches Mg–Te"}], "optical_modes_by_where_symmetry_allows_them": {"Raman": "2A1 + 2B1", "Raman and infrared": "4B2 + 6E", "neither Raman nor infrared": "A2"}, "mean_electronic_permittivity": 6.67}, "ground_state": {"method": "r²SCAN+rVV10", "program": "dft", "energy_above_hull_meV_per_atom": 9, "magnetic_order": "none"}, "notes_on_the_results": {"notes": ["Its lines under 50 cm⁻¹ aren't counted among the strongest, in the shares or in the efficiencies. They lie close to the laser's own line, and their areas go nearly as the inverse square of an unsure frequency. As calculated, and in percent of the strongest line above 50 cm⁻¹, those areas are 33 at 37 and 1 at 46 cm⁻¹.", "The line at 117 cm⁻¹ is 87% as strong as the strongest, so a small error could make them change places.", "In the vibration at 132 cm⁻¹, with the largest move of an atom taken as 0.1 Å, the first-order changes of length include +0.05 Å for Mg–Te (2.78 Å long) and −0.09 Å for In–Te (2.80 Å long).", "With a least direct gap of only 1.65 eV in r²SCAN+rVV10, the Raman strengths are rough, and in our test a gap of 1.2 eV gave ZnO the wrong strongest line. They grow fast as a gap narrows, so any error in the gap shows in them, and a laser of 2.33 eV that is near the real gap, or above it, gives other strengths, by resonance.", "Polar modes are given at their transverse frequencies, with only the Raman area that is scattered within about 15 cm⁻¹ of those. Their longitudinal and oblique waves scatter at other frequencies, up to 281 cm⁻¹, and are left out of the lines, the total and the shares.", "A separate calculation of its harmonic spectrum, by frozen waves, found no imaginary mode at its own wavevectors."]}, "run_times": {"this_property": ["r²SCAN+rVV10 finite-difference Γ-point phonons with their ground state (8 atoms, 75 k-points): 39 s on 16 vCPUs (AMD EPYC).", "r²SCAN DFPT permittivity and Born charges with their ground state (8 atoms, 75 k-points, 7×7×7 k-mesh for the density and further k-points of its own for the field's response): 47 s on 16 vCPUs (AMD EPYC).", "r²SCAN DFPT Raman tensors and χ⁽²⁾ with their ground state (8 atoms, 4×4×4 k-mesh, 7×7×7 k-mesh for the density and further k-points of its own for the field's response): 5.3 min on 16 vCPUs (AMD EPYC).", "Together these used 1.8 vCPU-hours."]}}